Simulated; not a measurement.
{"formula": "SnS", "space_group": "Cmcm", "property": "point defect", "of": {"defect": "Li on Sn's site"}, "method": {"name": "DD-RSH-CAM supercell at one k-point, with the atoms held where r²SCAN+rVV10 left them after a search in PBEsol, and corrected for its size", "program": "VASP 6.6.1, with our DFT code for the band gap and the permittivities, and pydefect 0.10.1 for the correction", "known_error": "Four deep acceptors' levels were 0.4 to 1.2 eV deeper than measured."}, "notes": ["Charges from +1 to −1 were calculated, in a supercell of 48 atoms whose images lie 11.6 Å apart. There, at one mean-value k-point, away from Γ, VASP relaxed eight defect structures with PBEsol, and then, with r²SCAN+rVV10, the best at each charge that the defect held. A relaxation stops, often at its first step in the second functional, once it is predicted to gain under 4 meV more in the first or 8 meV in the second, and that gain is counted. One that runs out of steps may have up to 50 meV left. The size correction (after Kumagai and Oba) uses a static permittivity taken as 20 to over 200 by axis. In our DFT code's perturbation theory with r²SCAN a polar vibration is imaginary, at 97i cm⁻¹, so the crystal has no static permittivity of its own, and that vibration is taken as real and very soft.", "Only the nearest neighbours are listed, so longer bonds may be left out.", "A shallow level's depth isn't the hybrid's own, since the model takes its mass and permittivity from the study in r²SCAN.", "The remaining notes are on the crystal's structure and ground state.", "A real form can lie above another if it is made at high pressure or temperature. DFT can also misrank two forms, as r²SCAN puts rutile above anatase, and hcp Co above bcc."], "caution": "Some of these results are doubtful; see the notes after them.", "structure": {"cell": {"a": 4.062, "b": 11.565, "c": 4.063}, "sites": [["Sn", "4c", 0, 0.1251, 0.25], ["S", "4c", 0, 0.3476, 0.25]], "relaxed_in": "r²SCAN+rVV10", "starting_structure": "a measured one from the Crystallography Open Database"}, "values": {"host_band_gap_eV": 0.42, "stable_charges": [0, -1], "transition_levels": [{"charges": "0/-1", "above_valence_band_eV": 0.0, "below_conduction_band_eV": 0.42, "kind": "shallow acceptor"}]}, "ground_state": {"method": "r²SCAN+rVV10", "program": "our DFT code", "energy_above_hull_meV_per_atom": 23, "magnetic_order": "none"}, "notes_on_the_results": {"notes": ["By its imaginary polar vibration the perfect crystal would distort at 0 K, and these numbers are for the undistorted form.", "VASP then ran DD-RSH-CAM on two of the defect's structures and on the perfect cell, with the atoms held. Those are the states that were stable in r²SCAN or might become so, and the hybrid hasn't tested any other charge. The valence-band top is the perfect cell's highest level, moved by r²SCAN's step from its k-point to the true top, and the gap of 0.4 eV is DD-RSH-CAM's by our DFT code. These values leave out spin–orbit coupling, which narrows the ground state's gap by 0.02 eV. DD-RSH-CAM's share of exact exchange falls from 100% at short range to 6% at long range, which is the inverse of the crystal's electronic permittivity, and is half way between at 0.4 Å.", "As the Fermi level rises through the gap, the defect's charge goes from 0 to −1. (0/−1) is shallow: no deeper state of its hole was found, and a hydrogen-like model with a calculated band mass of 0.13 free-electron masses binds it by under 0.01 eV. No positive state was found to be stable in the gap.", "Counting from the valence-band top, the study from r²SCAN+rVV10's energies, in HSE06's gap of 0.6 eV, has (0/−1) shallow, under 0.01 eV from the valence-band top by a hydrogen-like model.", "At a charge of −1, it has 3 S at 2.39 to 2.57 Å, where Sn had 5 S at 2.57 to 2.89 Å (of which 2 S are now 3.10 Å away), and lies 0.5 Å off the site.", "In DD-RSH-CAM some of the charge is in a band at a charge of 0, so that state is left out.", "These further numbers aren't settled. A state at a charge of 0 isn't counted, since some of the charge is in a band. If it is counted, then by DD-RSH-CAM's own states, at 0 and −1, (0/−1) lies 0.19 eV inside the valence band. The energy of so spread a hole depends on the cell. At its one k-point, the perfect crystal's highest filled level lies 0.31 eV below the valence-band top, and the hole gains up to 0.11 eV by exchange with itself.", "The remaining notes are on the crystal's structure and ground state.", "The crystal lies 23 meV per atom above another structure of this formula, a measured one (COD 8104281) in space group Pnma.", "In r²SCAN+rVV10, a gap as narrow as this crystal's is often half the real one, or less."]}, "run_times": {"this_property": ["Our DFT code, r²SCAN DFPT permittivity and Born charges with their ground state (4 atoms, 240 k-points, 750-point k-mesh for the density and further k-points of its own for the field's response): 81 s on 4 vCPUs (AMD EPYC).", "Our DFT code, RPA@r²SCAN dielectric matrix at one q-point with its ground state (4 atoms, 6 k-points, 857 empty bands, 150 eV screening cutoff): 10 s on 4 vCPUs (AMD EPYC).", "Our DFT code, DD-RSH-CAM single point (4 atoms, 300 k-points): 34 s on 16 vCPUs (AMD EPYC).", "Our DFT code, DD-RSH-CAM's screened stand-in single point with band energies, 3 runs (4 atoms, 300 k-points): from 76 s (bands at 5 k-points) to 97 s (bands at 7 k-points) on 16 vCPUs (AMD EPYC), summing to 4.3 min.", "Our DFT code, r²SCAN single point, 2 runs (4 atoms): 4 s (120 k-points) and 5 s (400 k-points) on 4 vCPUs.", "Our DFT code, r²SCAN single point with band energies, 5 runs (4 atoms): from 3 s (240 k-points, bands at 10 k-points) to 15 s (240 k-points, bands at 239 k-points) on 4 vCPUs, summing to 32 s.", "Our DFT code, HSE06 single point with band energies (4 atoms, 300 k-points, bands at 5 k-points): 73 s on 16 vCPUs (AMD EPYC).", "Our DFT code, r²SCAN DFPT Γ-point phonons, permittivity and Born charges with their ground state (4 atoms, 240 k-points, 750-point k-mesh for the density and further k-points of its own for the field's response): 39 s on 16 vCPUs (AMD EPYC).", "pydefect, finite-size charge corrections, 8 runs: 2 to 3 s each on 4 vCPUs, summing to 20 s.", "Its runs, timed or not, include those on the perfect crystal, and the semilocal search for the defect's structures."]}}